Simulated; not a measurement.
{"material": "amorphous Si oxynitride with 75% N", "nominal_atomic_percent": {"N": 44.44, "O": 14.81, "Si": 40.74}, "how_its_cells_were_made": "The learned potential PET-MAD-S 1.6 cooled 6 melts of about 102 atoms (starting temperature 3800 to 4300 K) at 84 to 94 K/ps, with its pressure corrected to DFT's, to 45% of their starting temperature, and then to 300 K in a few ps. VASP, in r²SCAN+rVV10 without spin, then relaxed each glass's atoms and volume at 0 K. Springs kept the hot anions from pairing. So fast a quench leaves more disorder than a real glass has, and the composition may really crystallise or unmix.", "cell": "Number 2 of 6. One cell's values scatter about the glass's.", "atoms_in_the_cell": {"N": 46, "O": 15, "Si": 42}, "structure": {"method": "A learned potential's quench, last relaxed in r²SCAN+rVV10 by our DFT code.", "cubic_cell_side_angstrom": 10.544, "positions_angstrom": {"N": [[1.24, 1.0, 2.38], [7.65, 1.83, 2.62], [6.07, 5.98, 6.47], [7.55, 7.08, 4.18], [9.87, 5.23, 5.61], [0.52, 8.3, 5.4], [5.19, 1.88, 9.39], [7.83, 10.24, 7.64], [3.98, 10.03, 4.51], [0.99, 6.36, 1.61], [0.81, 0.85, 6.15], [0.46, 0.63, 10.06], [6.56, 9.92, 3.25], [9.18, 4.67, 8.05], [4.04, 10.37, 1.83], [8.7, 7.55, 6.86], [7.05, 0.66, 5.6], [1.78, 5.23, 4.35], [6.93, 4.25, 9.86], [4.88, 0.12, 7.29], [9.46, 10.22, 1.57], [4.3, 6.66, 8.51], [2.47, 9.32, 6.7], [6.83, 4.75, 2.34], [5.6, 2.17, 3.86], [4.44, 4.24, 5.03], [9.14, 2.33, 6.12], [3.51, 5.8, 2.84], [3.49, 1.74, 6.0], [5.13, 6.17, 0.59], [0.3, 2.9, 4.24], [0.29, 2.57, 8.4], [1.61, 5.17, 9.01], [9.15, 6.03, 0.04], [6.03, 8.37, 6.44], [8.9, 8.84, 9.77], [3.03, 2.45, 3.22], [3.52, 6.88, 5.71], [9.97, 3.81, 10.37], [7.78, 7.48, 1.73], [2.69, 1.61, 8.31], [5.19, 7.99, 2.77], [5.27, 3.24, 1.24], [5.32, 3.32, 7.41], [2.89, 1.85, 0.47], [1.09, 3.99, 1.89]], "O": [[1.01, 8.93, 2.72], [5.1, 8.7, 10.29], [6.99, 7.17, 9.49], [1.12, 6.66, 6.99], [3.08, 7.96, 1.16], [1.46, 3.6, 6.48], [3.95, 4.2, 9.82], [10.4, 9.46, 7.76], [0.76, 8.62, 0.17], [9.38, 5.24, 2.58], [8.62, 1.62, 10.52], [9.84, 0.31, 4.09], [7.63, 2.3, 8.12], [2.85, 9.96, 9.91], [7.34, 4.04, 5.72]], "Si": [[4.05, 2.56, 4.58], [10.12, 2.09, 9.84], [4.32, 6.88, 1.9], [10.21, 6.91, 6.19], [0.69, 4.28, 5.19], [10.31, 5.1, 1.19], [6.89, 8.25, 3.01], [4.8, 9.61, 3.21], [8.57, 4.74, 9.64], [8.01, 1.29, 6.89], [10.25, 1.57, 5.09], [4.85, 7.1, 6.82], [8.23, 7.46, 0.05], [0.28, 4.26, 8.73], [3.2, 5.35, 9.0], [6.32, 3.06, 2.58], [7.23, 7.18, 5.93], [8.82, 4.08, 6.44], [0.16, 10.34, 2.79], [5.4, 7.18, 9.77], [1.87, 5.31, 2.62], [6.32, 2.99, 8.78], [4.26, 2.71, 10.52], [0.81, 9.72, 6.45], [1.31, 2.66, 2.91], [5.77, 4.35, 6.14], [8.46, 1.01, 1.44], [2.17, 0.9, 9.77], [2.96, 1.16, 2.05], [7.97, 6.01, 2.79], [6.04, 4.71, 0.78], [10.16, 9.74, 10.53], [3.65, 10.48, 6.04], [2.06, 7.73, 6.11], [3.84, 9.39, 0.46], [1.36, 7.95, 1.48], [4.36, 1.77, 7.68], [3.45, 5.55, 4.59], [1.51, 2.09, 7.18], [8.87, 8.95, 8.0], [6.78, 0.92, 3.97], [6.33, 10.03, 6.74]]}}, "density": {"method": "The volume that VASP's r²SCAN+rVV10 gave after the learned potential's quench.", "known_error": "It was 4% from the measured density (root mean square) in 45 oxide glasses and dense films.", "g_per_cm3": 2.92}, "thermal_conductivity": {"method": "Calculated by the harmonic theory of Allen and Feldman, in r²SCAN+rVV10 without spin, by our plane-wave PAW DFT code. That relaxed the cell's atoms again at its volume, to 0.003 eV/Å, and found its force constants by perturbation theory, at 500 eV and Γ. They were interpolated to 4×4×4 wavevectors, with the long-ranged forces of the Born charges. A mode's diffusivity sums its couplings to the others by the heat flux, and we gave that sum's delta function a Gaussian's standard deviation of 1.8 meV, which is four spacings of the lower half of the modes. The modes have Bose–Einstein statistics, and the structure is frozen at every temperature. Anharmonicity, the long free paths of sound waves, any electrons' heat and a film's interfaces are left out.", "known_error": "It usually reads low, and it failed its check on films. For about 55 bulk oxide glasses at room temperature, it gave a median 0.8 of the measured value, and 0.65 to 1.1 for eight in ten. About a quarter of those were measured as diffusivities, which we multiplied by our own heat capacities. For 19 oxide and nitride films the median was 0.8 too, but that range was 0.5 to 1.6, and it predicted the changes between one laboratory's films no better than assuming none. In–Zn and In–Ga–Zn oxides read 0.45 to 0.75, and no oxide of Hf or Zr could be checked. Other temperatures are nearly unchecked, and the cold values can be much lower still, as Si₃N₄'s was at 100 K.", "cautions": ["Some of these results are doubtful; see the notes after them."], "at_300_k_w_per_m_k": 1.33, "along_x_y_and_z_at_300_k_w_per_m_k": [1.34, 1.46, 1.18], "by_temperature_w_per_m_k": {"100 K": 0.485, "150 K": 0.783, "200 K": 1.02, "250 K": 1.19, "300 K": 1.33, "400 K": 1.51, "500 K": 1.62, "600 K": 1.69}, "notes_on_the_results": {"cautions": ["In this cell, halving or doubling the Gaussian changes the value at 100 K by 14%."]}}, "dielectric_response": {"method": "Perturbation theory in r²SCAN+rVV10 by our DFT code, on a shifted 2×2×2 mesh, with the ions' part from the harmonic modes at Γ. One soft mode can dominate that part in a cell.", "known_error": "These weren't themselves checked against measurements. In 356 oxide cells both constants were a median 2% above those of a method in VASP, whose static constant erred by about 25% against measured oxides. That one was 1.6 to 1.8 times too high for five of nine films with much La or Zr, and only 0.4 to 0.6 of the four highest measured constants, those of Nb₂O₅, SrTa₂O₆, LaLuO₃ and a bismuth borate.", "electronic_dielectric_constant": 3.7, "static_dielectric_constant": 7.94, "mean_born_charges_e": {"N": -2.34, "O": -1.95, "Si": 3.26}}, "run_times": ["r²SCAN+rVV10 relaxation, perturbation theory with a field and Allen–Feldman sums in our DFT code (103 atoms): 339 s on 16 vCPUs (AMD EPYC)."]}